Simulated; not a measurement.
{"formula": "NbO2", "space_group": "C2", "property": "orbital make-up of the electronic states", "method": {"name": "r²SCAN, with Löwdin's projections of the states", "program": "our DFT code", "known_error": "In our tests on 61 crystals, our DFT code and VASP agreed within 0.05 eV on a centre and 1 point on a share nine times in ten, but another choice of orbitals often changes a share by 10 to 60% of itself, and typically moves a centre by 0.1 eV, or by 0.3 for an early metal's d and 0.7 for a metal's p."}, "notes": ["Our DFT code projects the states on free atoms' orbitals, made orthogonal by Löwdin's method, and our own script averages over energy, so counts and shares are approximate.", "A shell's centre is the mean energy of the middle 80% of its filled states, over all its element's atoms, and its marks are the means around their 10% and 90% points. Its count includes its share of the bonds, so a formally empty shell has one too.", "What a shell has below the lowest energy that is counted, as in the 2s bands of N, O and F, is left out, so its count can be short.", "Energies are from the Fermi level, and states are counted down to −12 eV. A shell may have gaps between its marks, so its centre is a mean and needn't be a level. Weight in a distant band can pull a mark far out, and the centre too.", "Densities of states are of both spins, and are converged to about 5%, except beside narrow peaks and in dips. Those at the Fermi level are averaged over about 0.1 eV, so beside a steep edge they take in its tail.", "The rest of the states lies in shells that aren't named, such as most elements' outer s, or in no orbital, as between the atoms. Most metals' empty p shells aren't projected on, so their neighbours' counts and shares take in part of that weight."], "values": {"filled_shells": {"Nb 4d": {"electrons_per_atom": 2.9, "centre_eV": -5.43, "lower_mark_eV": -8.1, "upper_mark_eV": -0.9}, "O 2p": {"electrons_per_atom": 4.8, "centre_eV": -6.0, "lower_mark_eV": -7.9, "upper_mark_eV": -4.4}}, "states_at_the_fermi_level_per_eV_per_atom": 0.12, "mean_states_per_eV_per_atom_in_ranges_from_the_fermi_level": {"−1.5 to 0 eV": 0.22, "−0.3 to 0 eV": 0.13, "0 to 0.3 eV": 0.14, "0 to 1.5 eV": 0.49}, "shares_at_the_fermi_level_percent": {"Nb 4d": 77, "O 2p": 18, "the rest": 5}, "states_at_the_fermi_level_per_eV_per_atom_of_its_element": {"Nb 4d": 0.27, "O 2p": 0.032}}, "structure": {"cell": {"a": 9.511, "b": 3.938, "c": 6.744, "beta": 113.32}, "sites": [["Nb", "2a", 0, 0, 0], ["Nb", "4c", 0.1504, 0.2197, 0.5825], ["O", "4c", 0.0099, 0.2151, 0.7488], ["O", "4c", 0.168, 0.732, 0.1121], ["O", "4c", 0.173, 0.7206, 0.555]], "relaxed_in": "r²SCAN", "starting_structure": "a calculated one from the Alexandria database"}, "ground_state": {"method": "r²SCAN", "program": "our DFT code", "energy_above_hull_meV_per_atom": 102, "magnetic_order": "none"}, "notes_on_the_results": {"notes": ["Within 1.5 eV of the Fermi level the density of states, per eV and atom and averaged over about 0.1 eV, is highest (0.97) at +1.25 eV. It stays above half of that from +0.58 to +1.48 eV. Unaveraged, it is under 0.002, as in a gap or a very light band, from about −3.98 to −1.38 eV.", "The remaining notes are on the crystal's structure and ground state.", "The crystal lies 102 meV per atom above another structure of this formula, one from the Materials Project in space group I4_1/a."]}, "run_times": {"this_property": ["Our DFT code, r²SCAN single point with density of states (9 atoms, 600 k-points, 3,564-point k-mesh for the density of states): 38 s on 16 vCPUs (AMD EPYC)."]}}